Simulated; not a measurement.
{"formula": "K3Ca4F12", "space_group": "Im-3", "property": "Bader charges", "method": {"name": "r²SCAN, with Bader's analysis of the density", "program": "our DFT code", "known_error": "In our tests on over 100 crystals, our DFT code's and VASP's mean charges of an element differed by 0.01 e in the median, and by about 0.3 e at most, in perchlorates, where our DFT code's match a calculation with all the electrons."}, "notes": ["A Bader charge is not an oxidation state: in a salt it's usually smaller, and in an alloy it also counts how the atoms share the space.", "Our own script averages the atoms' charges, and gives any maximum of the density on a bond between two like atoms of a non-metal or metalloid to those atoms.", "Electrons between the atoms, as in an electride, count as an atom's unless the density has a maximum there.", "The remaining notes are on the crystal's structure and ground state.", "r²SCAN can give a metal moments that are too large, or that the real one lacks, and can choose the wrong order."], "caution": "The crystal's structure or ground state is in some doubt; see the notes after the results.", "values": {"mean_charges_e": {"K": 0.9, "Ca": 1.67, "F": -0.78}, "mean_basin_volumes_Å3": {"K": 19.9, "Ca": 11.7, "F": 17.7}}, "structure": {"cell": {"a": 8.791}, "sites": [["K", "6b", 0, 0.5, 0.5], ["Ca", "8c", 0.25, 0.25, 0.25], ["F", "24g", 0, 0.2281, 0.294]], "relaxed_in": "r²SCAN", "starting_structure": "a calculated one from the Alexandria database"}, "ground_state": {"method": "r²SCAN", "program": "our DFT code", "energy_above_hull_meV_per_atom": 84, "magnetic_order": "ferromagnetic", "kind_of_order_is_decided_in_this_method": false}, "notes_on_the_results": {"notes": ["The basins leave out 6% of the cell, where the density is under 0.001 electrons per bohr³.", "The remaining notes are on the crystal's structure and ground state.", "The magnetic order is undecided, since the lowest states are too close to rank with confidence.", "The crystal's carriers and moments are those of holes in its anions' p bands. A functional without exact exchange spreads such holes too far, and so can a hybrid on the same symmetric structure. A real crystal would probably trap them, on single anions or in bonds between two, and not be a magnetic metal."]}, "run_times": {"this_property": ["Our DFT code, r²SCAN single point with Bader charges (19 atoms, 256 k-points, spin-polarised): 33 s on 16 vCPUs (Intel Xeon)."]}}